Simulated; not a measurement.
{"formula": "YBO2Te", "space_group": "Cmc2_1", "property": "lattice thermal conductivity", "of": {"temperature_K": 600}, "method": {"name": "the phonons' Boltzmann equation with three-phonon, four-phonon and isotope scattering, and wave-like tunnelling between branches, on forces from r²SCAN", "program": "The DFT code, phono3py 4.13 and FourPhonon 1.3, with our own scripts for the force constants", "known_error": "In our tests near 300 K, some in PBEsol, crystals that were too anharmonic for this method or had imaginary modes came out at 0.3 to 4 times the measured value."}, "notes": ["The crystal is taken as perfectly ordered, and any mixing of its elements on one kind of site, as in a solid solution, would usually lower the conductivity, and greatly if their masses differ widely.", "Wavevectors q are in the reciprocal axes of the conventional cell. After ≡ comes the shortest equivalent one.", "The values leave out spin–orbit coupling.", "The remaining notes are on the crystal's structure and ground state.", "The gap in r²SCAN is typically 20 to 30% too narrow, by our tests."], "caution": "Some of these results are doubtful; see the notes after them.", "values": {"conductivity_W_per_m_K": null}, "structure": {"cell": {"a": 6.101, "b": 16.483, "c": 4.229}, "sites": [["Y", "4a", 0, 0.1783, 0], ["B", "4a", 0, 0.0403, 0.4151], ["O", "4a", 0, 0.0308, 0.0871], ["O", "4a", 0, 0.1164, 0.5153], ["Te", "4a", 0, 0.3227, 0.5057]], "relaxed_in": "r²SCAN", "starting_structure": "a guess, made by putting other elements into another crystal's structure, and relaxing or resizing it with learned potentials"}, "ground_state": {"method": "r²SCAN", "program": "dft", "energy_above_hull_meV_per_atom": 0, "magnetic_order": "none"}, "notes_on_the_results": {"notes": ["The conductivity isn't settled, since the calculation gives its phonons a mean width of 8.6% of their frequencies, which is too wide for the method, whose limit is 8%. That width may be the method's error, since the crystal has stiff bonds, with phonons up to 1564 cm⁻¹, and where such bonds swing, as in a molecular ion, this method can overstate four-phonon scattering. Without four-phonon scattering, whose calculated rates are unsure once they are so high, the mean width would be 2.5%. The fitted force constants give no imaginary phonon.", "The solution itself came to 2.62 W/(m K), as a mean over directions. That and the figures below may be far off, and count as no values. In our tests, crystals that were too anharmonic mostly came out at 0.4 to 0.9 times their measured conductivities, but CuI at 4 times. The force constants were fitted to the forces in 142 randomly displaced supercells, with Born charges found by perturbation theory with r²SCAN.", "By direction, the solution came to 2.04 W/(m K) along a, 1.03 along b and 4.81 along c.", "The heat capacity is 1.69 MJ/(m³ K). In displacements as large as classical thermal motion's, the cubic forces are 19% of the harmonic ones. The strongest bonds set that figure, which says little of a loosely held atom. Over all the modes, most of which carry little heat, the phonons' widths are on average 8.6% of their frequencies, and would be 2.5% without four-phonon scattering. Four-phonon collisions make 29% of the scattering of those that carry the heat.", "Half of the heat is carried by phonons below 62 cm⁻¹, and nine tenths below 674, in a spectrum that reaches 1564 and whose widest gap runs from 1316 to 1444. Half is carried by free paths of over 6.4 nm, in modes that hold 3.6% of the heat capacity. Half is carried by phonons that are faster than 3.2 km/s, and half by those that live longer than 2.6 ps. These medians follow whichever modes still carry the heat, so more scattering can raise them. Those figures are of the mean over directions. In the worst one, half of the heat is carried by modes that hold 0.13% of the heat capacity, and the carriers' velocities have a median component that way of 2.0 km/s, and their lifetimes a median of 12 ps. In the best, those are 3.7%, 3.8 km/s and 0.84 ps.", "By frequency, in steps of 100 cm⁻¹ from zero, the shares of the heat are 60, 8, 3, 1, 8, 2, 10, 1 and 3%, with 4% above 900. By branch, counted from the lowest at each wavevector, the first 6 carry 16, 26, 13, 2, 2 and 2%, and the other 24 together 40%.", "These are the 8 modes with the largest shares of the heat on this mesh of 990 wavevectors, each with its number of equivalent wavevectors, its frequency, speed and lifetime, and their joint share: branch 2 at q = (1/11, 0, 0), ×2, 9 cm⁻¹, 1.9 km/s, 560 ps, 5.0%; branch 3 at q = (0, 1/3, 0), ×2, 25 cm⁻¹, 3.5 km/s, 41 ps, 1.9%; branch 2 at q = (1/11, 1/3, 1/15), ×8, 28 cm⁻¹, 4.3 km/s, 7.0 ps, 1.3%; branch 3 at q = (1/11, 1/3, 1/15), ×8, 41 cm⁻¹, 4.4 km/s, 5.9 ps, 1.1%; branch 2 at q = (2/11, 0, 0), ×2, 18 cm⁻¹, 1.7 km/s, 180 ps, 1.1%; branch 3 at q = (1/11, 0, 1/15), ×4, 35 cm⁻¹, 4.9 km/s, 8.7 ps, 1.0%; branch 1 at q = (1/11, 0, 1/15), ×4, 17 cm⁻¹, 3.0 km/s, 21 ps, 1.0%; branch 3 at q = (1/11, 1/3, 0), ×4, 28 cm⁻¹, 4.1 km/s, 9.8 ps, 1.0%. The modes nearest Γ also stand for the longer waves that the mesh misses, so their shares, and those of the lowest frequencies, depend on the mesh. The four-phonon rates are sampled at random, so the lifetime and share of a mode that is scattered mostly that way can be far off.", "It would be 73% higher without four-phonon scattering, 1% higher with one isotope of each element, and 2% lower by relaxation times, which treat every collision as resisting the flow. The rise without four-phonon scattering is more than those collisions' share suggests, partly since it rests on modes with little other scattering, which are sampled coarsely. Tunnelling between modes gives 9% of it, or 0.25 W/(m K), which is left out of the shares of the heat above. Our own correction for the longest sound waves, which phono3py's mesh samples poorly, gives 7% of the conductivity. In grains of 100 nm, whose walls scatter every phonon, it is 2.22 W/(m K), or 85% as much. That includes 0.25 W/(m K) of tunnelling, which was calculated again with the walls' scattering added to the modes' widths. Of the heat in those grains, tunnelling aside, half is carried below 85 cm⁻¹ and nine tenths below 697, and the lowest three branches carry 46%. With tunnelling, the conductivity within such a grain is 1.46 W/(m K) along a, 0.79 along b and 4.40 along c. Tunnelling isn't calculated again for the mean values without four-phonon scattering and with one isotope of each element, but is held at 0.25 W/(m K).", "By the fitted force constants, the lowest optical mode at Γ is 67 cm⁻¹, moving the atoms mostly along c, with 95% of its kinetic energy on Te; and the lowest mode of the waves that double the cell, at the zone-boundary point q = (1, 0, 0) ≡ (0, 1, 0), is 9 cm⁻¹, moving the atoms mostly along a, with 53% of its kinetic energy on Te and 40% on Y. Under 40 cm⁻¹ the fit can be off by tens of cm⁻¹, and can hide a weak instability. A mode can be low because its atoms are heavy, so these shares needn't show which atom is held most loosely.", "At 600 K its phonons are strongly damped. Heat then also shifts their frequencies, which is left out, and can change the value by a third or more. The widths and the four-phonon share may be too high, and the conductivity too low, since the crystal has stiff bonds, with phonons up to 1564 cm⁻¹, and where such bonds swing, as in a molecular ion, this method can overstate four-phonon scattering.", "In its harmonic spectrum, by frozen waves, a mode at Γ or on the zone's boundary is too soft, beside the calculation's noise, to be sure of its frequency or that it's real."]}, "run_times": {"this_property": ["Drawing of randomly displaced supercells: 2 s on 4 vCPUs (AMD EPYC).", "r²SCAN single point, 106 runs: from 6 s (40 atoms, 8 k-points) to 23 s (50 atoms, 12 k-points) on 16 vCPUs, summing to 19 min.", "r²SCAN single point, 40 runs: from 15 s (30 atoms, 8 k-points) to 27 s (30 atoms, 12 k-points) on 4 vCPUs (AMD EPYC), summing to 13 min.", "r²SCAN DFPT permittivity and Born charges with their ground state (10 atoms, 80 k-points, further k-points of its own for the field's response): 26 s on 16 vCPUs (AMD EPYC).", "phono3py and FourPhonon, phonon Boltzmann transport with three-phonon scattering and randomly sampled four-phonon processes, after a fit of force constants to given forces (10 atoms, 990 three-phonon q-points): 3.8 min on 16 vCPUs (Intel Xeon).", "Together these used 7.1 vCPU-hours."]}}